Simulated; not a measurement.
{"formula": "VCrZn4", "space_group": "F-43m", "property": "orbital make-up of the electronic states", "method": {"name": "r²SCAN, with Löwdin's projections of the states", "program": "our DFT code", "known_error": "In our tests on 61 crystals, our DFT code and VASP agreed within 0.05 eV on a centre and 1 point on a share nine times in ten, but another choice of orbitals often changes a share by 10 to 60% of itself, and typically moves a centre by 0.1 eV, or by 0.3 for an early metal's d and 0.7 for a metal's p."}, "notes": ["Our DFT code projects the states on free atoms' orbitals, made orthogonal by Löwdin's method, and our own script averages over energy, so counts and shares are approximate.", "A shell's centre is the mean energy of the middle 80% of its filled states, over all its element's atoms, and its marks are the means around their 10% and 90% points. Its count includes its share of the bonds, so a formally empty shell has one too.", "In our tests against measurement (in arXiv:1505.05245 and arXiv:2007.11150), r²SCAN put the d states of Zn and Cd 1.6 to 3.2 eV too high.", "Energies are from the Fermi level, and states are counted down to −17 eV. A shell may have gaps between its marks, so its centre is a mean and needn't be a level. Weight in a distant band can pull a mark far out, and the centre too.", "Densities of states are of both spins, and are converged to about 5%, except beside narrow peaks and in dips. Those at the Fermi level are averaged over about 0.1 eV, so beside a steep edge they take in its tail.", "The rest of the states lies in shells that aren't named, such as most elements' outer s, or in no orbital, as between the atoms. Most metals' empty p shells aren't projected on, so their neighbours' counts and shares take in part of that weight.", "The remaining notes are on the crystal's structure and ground state.", "r²SCAN puts the magnetic metals Cr, Fe and Co too low in energy beside many of their compounds, so one that has been made can seem unstable, most of all where that element is among its competing phases.", "r²SCAN can give a metal moments that are too large, or that the real one lacks, and can choose the wrong order."], "values": {"filled_shells": {"V 3d": {"electrons_per_atom": 4.1, "centre_eV": -0.94, "lower_mark_eV": -3.2, "upper_mark_eV": -0.2}, "Cr 3d": {"electrons_per_atom": 5.2, "centre_eV": -1.38, "lower_mark_eV": -3.2, "upper_mark_eV": -0.5}, "Zn 3d": {"electrons_per_atom": 10.0, "centre_eV": -7.39, "lower_mark_eV": -8.2, "upper_mark_eV": -6.8}}, "states_at_the_fermi_level_per_eV_per_atom": 0.47, "mean_states_per_eV_per_atom_in_ranges_from_the_fermi_level": {"−1.5 to 0 eV": 0.96, "−0.3 to 0 eV": 0.71, "0 to 0.3 eV": 0.28, "0 to 1.5 eV": 0.17}, "shares_at_the_fermi_level_percent": {"V 3d": 43, "Cr 3d": 18, "Zn 3d": 1, "the rest": 37}, "states_at_the_fermi_level_per_eV_per_atom_of_its_element": {"V 3d": 1.21, "Cr 3d": 0.5, "Zn 3d": 0.01}}, "structure": {"cell": {"a": 6.975}, "sites": [["V", "4a", 0, 0, 0], ["Cr", "4c", 0.25, 0.25, 0.25], ["Zn", "16e", 0.625, 0.625, 0.625]], "relaxed_in": "r²SCAN", "starting_structure": "a calculated one from the Alexandria database"}, "ground_state": {"method": "r²SCAN", "program": "our DFT code", "energy_above_hull_meV_per_atom": 16, "magnetic_order": "ferrimagnetic"}, "notes_on_the_results": {"notes": ["Within 1.5 eV of the Fermi level the density of states, per eV and atom and averaged over about 0.1 eV, is highest (1.41) at −0.40 eV. It stays above half of that from −1.73 to −0.12 eV, which reaches beyond those 1.5 eV. Within 1.5 eV of the Fermi level it is lowest (0.046) at +1.05 eV."]}, "run_times": {"this_property": ["Our DFT code, r²SCAN single point with density of states (6 atoms, 9×9×9 k-mesh, 16×16×16 k-mesh for the density of states, spin-polarised): 83 s on 4 vCPUs (Intel Xeon)."]}}